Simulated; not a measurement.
{"formula": "ZnAl0.75Ga1.25O4", "space_group": "Fd-3m", "property": "random alloy", "of": {"alloy": "Zn(Al1-xGax)2O4", "x": 0.625}, "method": {"name": "r²SCAN on a special quasirandom cell of 112 atoms, at 0 K and without the entropy of mixing; the gap is HSE06's without spin–orbit coupling, self-consistent on one k-point, plus what a dense mesh adds in the end members, and with degenerate band edges averaged", "program": "The DFT code, and icet 4.0 for the arrangement"}, "notes": ["The distances are means over each shared site's 6 nearest atoms.", "The formation energy is relative to hcp Zn, fcc Al, α-Ga and O₂ molecules.", "Our list of phases has no other structure of this formula, so none was compared.", "Coordinates of k are in the reciprocal axes of the conventional cell."], "caution": "Some of these results are doubtful; see the notes after them.", "values": {"band_gap_eV": 4.91, "band_gap_with_spin_orbit_eV": 4.91, "gap_type": null, "bowing_at_this_x_eV": null, "end_members_gaps_in_this_structure_eV": {"ZnAl2O4": 5.99, "ZnGa2O4": 4.4}, "mixing_energy_meV_per_atom": 5.5, "interaction_parameter_eV_per_shared_site": 0.082, "formation_energy_eV_per_atom": -2.338, "density_g_per_cm3": 5.63, "volume_Å3_per_atom": 9.98, "volume_above_vegards_law_percent": 0.0, "mean_nearest_neighbour_distances_Å": {"Al–O": 1.92, "Ga–O": 1.98}}, "structure": {"origin_choice": 2, "cell": {"a": 8.236}, "sites": [["Zn", "8a", 0.125, 0.125, 0.125], [{"Al": 0.375, "Ga": 0.625}, "16d", 0.5, 0.5, 0.5], ["O", "32e", 0.2626, 0.2626, 0.2626]], "relaxed_in": "r²SCAN", "starting_structure": "one between the relaxed ZnAl2O4 and ZnGa2O4, both begun in the structure of ZnAl2O4, which is a measured one from the Crystallography Open Database"}, "ground_state": {"method": "r²SCAN", "program": "dft", "energy_above_hull_meV_per_atom": 5}, "notes_on_the_results": {"notes": ["The valence top has only 47% of its weight near k = (0.56, 0.56, 0), unlike an end member's, so the gap counts as neither direct nor indirect. It may be narrower in a larger cell.", "The bowing has no value, since a band edge is unlike the end members'. Taken as they stand, the gaps would give 0.62 eV.", "That figure is of the gap from near k = (0.56, 0.56, 0) to Γ, which is 6.14 eV in ZnAl2O4 and 4.40 in ZnGa2O4.", "The structure is the supercell's average, in ZnAl2O4's symmetry, and the atoms lie up to 0.08 Å from its sites. A learned potential took the relaxation's first steps, and DFT finished it."], "on_the_method": {"known_error": "In our tests on crystals other than halides to which it gave 4 to 6 eV, HSE06 missed 14 measured band gaps by 0.4 eV on average, nearly always too narrow, and 28 edges of absorption by as much, either way."}}, "run_times": {"this_property": ["r²SCAN single point, 6 runs (14 atoms): from 4 s (4×4×4 k-mesh, spin-polarised) to 17 s (4×4×4 k-mesh) on 4 vCPUs, summing to 50 s.", "r²SCAN relaxation, 2 runs (14 atoms, 4×4×4 k-mesh): 7 s (4 steps) and 11 s (5 steps) on 4 vCPUs.", "r²SCAN relaxation (112 atoms, 2×2×2 k-mesh, 4 steps): 53 s on 16 vCPUs (AMD EPYC).", "r²SCAN single point with band energies, 6 runs (14 atoms): from 4 s (4×4×4 k-mesh, bands at 32 k-points) to 10 s (4×4×4 k-mesh, bands at 2 k-points) on 4 vCPUs, summing to 37 s.", "r²SCAN single point with band energies (112 atoms, 1 k-point, bands at 13 k-points): 61 s on 16 vCPUs (AMD EPYC).", "The learned potential PET-MAD, first guess at the structure, which DFT may not use (14 atoms): 24 s on 4 vCPUs (AMD EPYC).", "The learned potential PET-MAD, relaxations of the shaken end members, with the choice of their supercell (112 atoms): 85 s on 4 vCPUs (AMD EPYC).", "HSE06 single point with band energies, 4 runs (14 atoms, bands at 2 k-points): from 12 s (4×4×4 k-mesh) to 21 s (2×2×2 k-mesh) on 16 vCPUs (AMD EPYC), summing to 68 s.", "icet and the learned potential PET-MAD, search for a special quasirandom structure, and its relaxation to start DFT from (112 atoms): 84 s on 4 vCPUs (AMD EPYC).", "r²SCAN+SOC single point with band energies, 2 runs (14 atoms, 2×2×2 k-mesh, bands at 2 k-points): 10 to 27 s each on 4 vCPUs (AMD EPYC).", "HSE06 single point with unfolded bands (112 atoms, 1 k-point, bands at 2 k-points): 17 min on 16 vCPUs (AMD EPYC).", "Together these used 5.7 vCPU-hours.", "Its runs, timed or not, include those on its pure end members."]}}